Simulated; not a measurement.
{"formula": "Ag2GeO3", "space_group": "Cmc2_1", "property": "electronic permittivity and Born charges", "method": {"name": "HSE06 perturbation theory, with the ions held, on the structure from r²SCAN", "program": "dft", "known_error": "In our tests of HSE06 on 19 crystals without moments, the electronic permittivity was typically 2% from the measured one, and at worst 35% too low."}, "notes": ["The indices and the reflectance, at normal incidence, hold well below the gap and above the vibrations, and the polarisability is by Clausius and Mossotti's relation. A single permittivity is a mean over directions, and the single index and the reflectance follow from the mean electronic permittivity. The principal indices are listed lowest first, and the birefringence is their spread.", "Tensors have x along a and y in the plane of a and b, and a Born tensor is that of the atom at its site's listed position, with a row for each direction of the field. An element's sites are numbered in the structure's order.", "The structure's stability wasn't tested in HSE06.", "The remaining notes are on the crystal's structure and ground state.", "r²SCAN puts Cu's and Ag's filled d levels too high, so such a compound's gap is typically 0.8 to 1.5 eV too narrow, and can close."], "caution": "Some of these results are doubtful; see the notes after them.", "structure": {"cell": {"a": 9.841, "b": 6.78, "c": 5.134}, "sites": [["Ag", "8b", 0.1498, 0.093, 0], ["Ge", "4a", 0, 0.3605, 0.502], ["O", "4a", 0, 0.4026, 0.1563], ["O", "8b", 0.1485, 0.2372, 0.5809]], "relaxed_in": "r²SCAN", "starting_structure": "a calculated one from the Open Quantum Materials Database"}, "values": {"electronic_permittivity": 4.27, "refractive_index": 2.07, "principal_refractive_indices": [2.047, 2.047, 2.106], "birefringence": 0.059, "reflectance_below_the_gap": 0.121, "electronic_polarisability_Å3_per_formula_unit": 10.7, "electronic_permittivity_tensor": [[4.19, 0, 0], [0, 4.43, 0], [0, 0, 4.19]], "born_charges_e": [{"site": "Ag", "mean": 1.33, "tensor": [[1.12, 0.09, 0.11], [0.1, 1.62, -0.14], [0.05, -0.17, 1.25]]}, {"site": "Ge", "mean": 3.29, "tensor": [[2.95, 0, 0], [0, 3.54, -0.33], [0, 0.28, 3.39]]}, {"site": "O1", "mean": -2.1, "tensor": [[-1.18, 0, 0], [0, -2.54, 0.84], [0, 0.57, -2.57]]}, {"site": "O2", "mean": -1.93, "tensor": [[-2.0, -0.07, -0.05], [0.31, -2.12, 0.12], [-0.08, 0.13, -1.66]]}]}, "ground_state": {"method": "r²SCAN", "program": "dft", "energy_above_hull_meV_per_atom": 41, "magnetic_order": "none"}, "notes_on_the_results": {"notes": ["Where the gap without exact exchange is narrow or closed, as it is here, HSE06's electronic permittivity can be far off.", "The remaining notes are on the crystal's structure and ground state.", "Another structure of this formula, one from the Materials Project in space group P2_12_12_1, lies 26 meV per atom below the crystal."]}, "run_times": {"this_property": ["HSE06 single point (12 atoms, 75 k-points): 20 s on 16 vCPUs (AMD EPYC).", "HSE06 DFPT permittivity and Born charges with their ground state (12 atoms, 75 k-points, further k-points of its own for the field's response): 1.9 min on 32 vCPUs (AMD EPYC).", "Together these used 68 vCPU-minutes."]}}